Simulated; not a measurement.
{"formula": "NpBr6Cl", "space_group": "C2/m", "property": "electric field gradients and quadrupole couplings", "method": {"name": "r²SCAN+rVV10", "program": "dft", "known_error": "In our tests on 74 crystals, none a known magnet or with a U, 83 quadrupole couplings lay typically 10% from the measured ones, but small ones can be far off, and in four salts with nearly degenerate d orbitals Fe's Mössbauer splittings were mostly 1.6 to 3 times too large."}, "notes": ["The gradients are for atoms at rest. Vzz is the tensor's principal value of largest size. A coupling is the size of eQVzz/h, for the isotope's tabulated quadrupole moment Q (Stone, IAEA, INDC(NDS)-0833, 2021). A site's number counts its element's sites in the structure's order.", "Spin–orbit coupling is left out, which can move the gradients at and beside Np. In our tests it moved some heavy elements' by next to nothing, and Bi's in Bi₂Se₃ by over half.", "The gradients are those of the magnetic state, whose order, uneven filling of the orbitals or slight distortion can give a site a gradient or an asymmetry that the structure's symmetry forbids. Where it makes a site's atoms differ, the largest is given. An NQR line leaves out the hyperfine field of that order, which would split it.", "The remaining notes are on the crystal's structure and ground state.", "A partly filled 5f shell has several states in r²SCAN, and a calculation can end in one that is up to 0.1 eV per atom above the lowest, with another gap and another ranking of the magnetic orders.", "The ground state's moments on neptunium are the spins alone, without the orbital moments that spin–orbit coupling brings. The real moments on neptunium, and their order, may be quite different, or they may vanish.", "r²SCAN puts the filled 5f levels of neptunium too high and the empty ones too low, so the real gap may be much wider than r²SCAN's, as it was by 1.5 to 2 eV in our tests of three dioxides.", "r²SCAN+rVV10 can choose the wrong magnetic order, or give one to a crystal that really has none."], "values": {"sites": {"Np": {"Vzz_1e21_V_per_m2": null}, "Br1": {"Vzz_1e21_V_per_m2": 106, "asymmetry": 0.08, "isotope": "79Br", "quadrupole_coupling_size_MHz": 792, "highest_NQR_line_MHz": 396}, "Br2": {"Vzz_1e21_V_per_m2": 13.7, "asymmetry": 0.48, "isotope": "79Br", "quadrupole_coupling_size_MHz": 102, "highest_NQR_line_MHz": 53.1}, "Cl": {"Vzz_1e21_V_per_m2": 8.81, "asymmetry": 0.35, "Vzz_axis": "along c (towards a neighbouring Np)", "isotope": "35Cl", "quadrupole_coupling_size_MHz": 17.4, "highest_NQR_line_MHz": 8.88}}}, "structure": {"cell": {"a": 12.427, "b": 10.212, "c": 5.328, "beta": 115.31}, "sites": [["Np", "2a", 0, 0, 0], ["Br", "4i", 0.469, 0, 0.677], ["Br", "8j", 0.1642, 0.182, 0.1614], ["Cl", "2c", 0, 0, 0.5]], "relaxed_in": "r²SCAN+rVV10", "starting_structure": "a calculated one from the Alexandria database"}, "ground_state": {"method": "r²SCAN+rVV10", "program": "dft", "energy_above_hull_meV_per_atom": 102, "magnetic_order": "antiferromagnetic"}, "notes_on_the_results": {"notes": ["In 10²¹ V/m², Vzz comes out as +16.5 (asymmetry 0.45) at Np. That isn't given as a value, since the f shell may be partly filled, and this calculation can't be relied on for which of its orbitals are filled.", "By Löwdin's projections, Cl's p orbital along the axis of Vzz holds 1.65 electrons, and the two across it 1.83 each on average. These counts move charge from anions to cations, so they compare only between sites with like neighbours, and to about 0.03 electron. In our tests an imbalance of under 0.2 electron followed the gradient poorly."]}, "run_times": {"this_property": ["r²SCAN+rVV10 single point with electric field gradients, with its SCF unconverged (32 atoms, 40 k-points, spin-polarised): 25 min on 16 vCPUs (Intel Xeon).", "r²SCAN+rVV10 single point with electric field gradients (32 atoms, 40 k-points, spin-polarised): 6.5 min on 16 vCPUs (Intel Xeon).", "r²SCAN+rVV10 single point, with its SCF unconverged (32 atoms, 40 k-points, spin-polarised): 19 min on 16 vCPUs (Intel Xeon).", "r²SCAN+rVV10 single point (32 atoms, 40 k-points, spin-polarised): 12 min on 32 vCPUs (Intel Xeon).", "Together these used 20 vCPU-hours."]}}